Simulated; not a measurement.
{"formula": "V4Cr3Ir", "space_group": "P4/mmm", "property": "electric field gradients and quadrupole couplings", "method": {"name": "r²SCAN", "program": "dft", "known_error": "These runs use the DFT code's usual PAW data, as the ground state did."}, "notes": ["The gradients are for atoms at rest. Vzz is the tensor's principal value of largest size. A coupling is the size of eQVzz/h, for the isotope's tabulated quadrupole moment Q (Stone, IAEA, INDC(NDS)-0833, 2021). A site's number counts its element's sites in the structure's order.", "Spin–orbit coupling is left out, which can move the gradients at and beside Ir. In our tests it moved some heavy elements' by next to nothing, and Bi's in Bi₂Se₃ by over half.", "The gradients are those of the magnetic state, whose order, uneven filling of the orbitals or slight distortion can give a site a gradient or an asymmetry that the structure's symmetry forbids. Where it makes a site's atoms differ, the largest is given. An NQR line leaves out the hyperfine field of that order, which would split it.", "The remaining notes are on the crystal's structure and ground state.", "r²SCAN puts the magnetic metals Cr, Fe and Co too low in energy beside many of their compounds, so one that has been made can seem unstable, most of all where that element is among its competing phases.", "r²SCAN can give a metal moments that are too large, or that the real one lacks, and can choose the wrong order."], "caution": "Some of these results are doubtful; see the notes after them.", "structure": {"cell": {"a": 4.181, "c": 5.925}, "sites": [["V", "4i", 0, 0.5, 0.2438], ["Cr", "1a", 0, 0, 0], ["Cr", "1b", 0, 0, 0.5], ["Cr", "1c", 0.5, 0.5, 0], ["Ir", "1d", 0.5, 0.5, 0.5]], "relaxed_in": "r²SCAN", "starting_structure": "a calculated one from the Alexandria database"}, "values": {"sites": {"V": {"Vzz_1e21_V_per_m2": -0.16, "asymmetry": 0.71, "isotope": "51V", "quadrupole_coupling_size_MHz": 0.198, "highest_NQR_line_MHz": 0.04}, "Cr1": {"Vzz_1e21_V_per_m2": -0.08, "asymmetry": 0.0, "isotope": "53Cr", "quadrupole_coupling_size_MHz": 0.273, "highest_NQR_line_MHz": 0.137}, "Cr2": {"Vzz_1e21_V_per_m2": -2.96, "asymmetry": 0.0, "isotope": "53Cr", "quadrupole_coupling_size_MHz": 10.7, "highest_NQR_line_MHz": 5.37}, "Cr3": {"Vzz_1e21_V_per_m2": 3.48, "asymmetry": 0.0, "isotope": "53Cr", "quadrupole_coupling_size_MHz": 12.6, "highest_NQR_line_MHz": 6.3}, "Ir": {"Vzz_1e21_V_per_m2": 3.88, "asymmetry": 0.0, "Vzz_axis": "along c", "isotope": "191Ir", "quadrupole_coupling_size_MHz": 76.6, "highest_NQR_line_MHz": 38.3}}}, "ground_state": {"method": "r²SCAN", "program": "dft", "energy_above_hull_meV_per_atom": 42, "magnetic_order": "ferrimagnetic"}, "notes_on_the_results": {"notes": ["By Löwdin's projections in the DFT code, Ir's d orbitals hold 7.87 electrons, and dxy + dx²−y² − (dxz + dyz)/2 − dz² is +0.04, with z along the axis of Vzz. These counts move charge from anions to cations, so they compare only between sites with like neighbours, and to about 0.03 electron. A positive imbalance makes Vzz more positive, but uneven p orbitals, which aren't counted, often outweigh it.", "The gradient at Ir is less sure than the known error says.", "At V, Cr1, Cr2 and Cr3, a coarser mesh of k-points may change the gradient by up to a quarter, or by 0.04 × 10²¹ V/m² where it is small."]}, "run_times": {"this_property": ["r²SCAN single point with electric field gradients (8 atoms, 3,872 k-points, spin-polarised): 39 s on 16 vCPUs (Intel Xeon).", "r²SCAN single point with electric field gradients on a coarser k-mesh as a check (8 atoms, 1,792 k-points, spin-polarised): 1.7 min on 4 vCPUs (Intel Xeon).", "r²SCAN single point (8 atoms, 864 k-points, spin-polarised): 2.2 min on 4 vCPUs (Intel Xeon).", "Together these used 26 vCPU-minutes."]}}